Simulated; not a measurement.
{"formula": "La8P4Se3", "space_group": "C2/m", "property": "relaxed structure and formation energy", "method": {"name": "r²SCAN+rVV10", "program": "dft"}, "notes": ["A learned potential took the relaxation's first steps, and DFT finished it. No distortion of lower symmetry was looked for, except any that an order of spins or orbitals brings, so the crystal may be unstable against one.", "The hull is built from a list of measured and predicted phases of these elements, in the same method. Most of those were relaxed by a learned potential and then loosely by DFT, which in a few left the potential's cell as it was.", "The states at the Fermi level are averaged over about 0.1 eV.", "A label such as La1 counts that element's sites, in the structure's order.", "The formation energy is relative to double hcp La, black P (measured enthalpies usually start from red P or else from white P, which lies higher) and trigonal Se.", "Our list of phases has no other structure of this formula, so none was compared."], "values": {"formation_energy_eV_per_atom": -1.905, "energy_above_hull_meV_per_atom": 45, "cohesive_energy_eV_per_atom": 5.65, "band_gap_eV": 0.0, "states_at_fermi_level_per_eV_per_atom": 0.53, "unenhanced_sommerfeld_coefficient_mJ_per_K2_per_mol_of_atoms": 1.25, "density_g_per_cm3": 5.55, "volume_Å3_per_atom": 29.36, "magnetic_order": "none", "dimensions_of_bonding": 3, "is_polar": false, "nearest_neighbours_Å": {"La–P": 2.94, "La–Se": 3.01}, "neighbours": {"La1": "3 P (1 at 2.96 and 2 at 3.01 Å) and 2 Se at 3.02 Å [LaP₃Se₂ square pyramid]", "La2": "3 P (1 at 2.96 and 2 at 3.02 Å) and 3 Se (2 at 3.01 and 1 at 3.09 Å) [LaP₃Se₃ octahedron]", "La3": "2 P at 2.94 and 2.95 Å and 3 Se (2 at 3.02 and 1 at 3.08 Å) [LaP₂Se₃ square pyramid]", "La4": "4 P (1 at 2.97, 1 at 2.98 and 2 at 3.02 Å) and 1 Se at 3.08 Å [LaP₄Se square pyramid]", "P1 and P2": "6 La at 2.94 to 2.98 Å", "P3": "6 La (2 at 3.01 and 4 at 3.02 Å)", "Se1": "6 La (4 at 3.08 and 2 at 3.09 Å)", "Se2": "6 La (2 at 3.01 and 4 at 3.02 Å)"}, "lowest_mixture_of_other_formulas": [{"formula": "La2PSe", "space_group": "R-3m", "share_of_atoms": 0.533, "formation_energy_eV_per_atom": -2.127, "structure_is_from": "Alexandria"}, {"formula": "La3P2Se", "space_group": "P-3m1", "share_of_atoms": 0.4, "formation_energy_eV_per_atom": -2.04, "structure_is_from": "OQMD"}, {"formula": "La", "share_of_atoms": 0.067}], "energy_above_that_mixture_meV_per_atom": 45}, "structure": {"cell": {"a": 12.054, "b": 12.087, "c": 8.519, "beta": 134.79}, "sites": [["La", "4g", 0, 0.2445, 0], ["La", "4h", 0, 0.2445, 0.5], ["La", "4i", 0.2375, 0, 0.486], ["La", "4i", 0.2429, 0, 0.9909], ["P", "2a", 0, 0, 0], ["P", "2c", 0, 0, 0.5], ["P", "4e", 0.25, 0.25, 0], ["Se", "2d", 0, 0.5, 0.5], ["Se", "4f", 0.25, 0.25, 0.5]], "relaxed_in": "r²SCAN+rVV10", "before_relaxation": {"source": "a calculated one from the Alexandria database", "space_group": "C2/m", "cell": {"a": 12.073, "b": 12.103, "c": 8.537, "beta": 134.77}, "sites": [["La", "4g", 0, 0.2433, 0], ["La", "4h", 0, 0.2445, 0.5], ["La", "4i", 0.2357, 0, 0.483], ["La", "4i", 0.2412, 0, 0.9902], ["P", "2a", 0, 0, 0], ["P", "2c", 0, 0, 0.5], ["P", "4e", 0.25, 0.25, 0], ["Se", "2d", 0, 0.5, 0.5], ["Se", "4f", 0.25, 0.25, 0.5]]}}, "notes_on_the_results": {"notes": ["Through its 2 to 4 P and 1 to 3 Se, each La shares edges with 8 to 12 La, and corners with 6 to 9 La (La–P/Se–La 92 to 180°).", "The relaxed crystal is itself among the listed phases, one from Alexandria.", "No lower state came from starting with parallel or opposed spins. The first, coarse run had moments, which died in the relaxation."], "on_the_method": {"known_error": "On compounds with a large volume per atom in our tests, it missed measured formation enthalpies by 0.06 eV per atom and volumes by 1.7% on average. Its competing phases and elements may have used any of our builds. Put on one zero, their energies agreed within 0.13 meV per atom in nine of ten, but about one magnetic run in fifty ended in another state."}}, "run_times": {"relaxation_and_ground_state": ["The learned potential PET-MAD, first guess at the structure, which DFT may not use (15 atoms): 20 s on 4 vCPUs (AMD EPYC).", "r²SCAN+rVV10 single point, 11 runs: from 10 s (15 atoms, 4×4×4 k-mesh, light settings) to 90 s (15 atoms, 4×4×4 k-mesh, spin-polarised, light settings) on 16 vCPUs (AMD EPYC), summing to 4.0 min.", "r²SCAN+rVV10 relaxation, 2 runs (15 atoms, 96 k-points, spin-polarised, 4 steps): 42 to 48 s each on 16 vCPUs (AMD EPYC).", "r²SCAN+rVV10 single point with band energies (15 atoms, 5×5×5 k-mesh, bands at 150 k-points): 29 s on 16 vCPUs (AMD EPYC).", "Together these used 96 vCPU-minutes."]}}